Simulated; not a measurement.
{"formula": "NdPtIn", "space_group": "P-62m", "property": "optical response and colour of a metal", "method": {"name": "r²SCAN", "program": "our DFT code", "known_error": "In our tests on 21 metals, its reflectance near 633 nm missed the measured one by 4 percentage points in the median, but by 19 to 28 in copper, TiN and AuAl₂, and in an earlier test by 38 in VN."}, "notes": ["The spectrum is that of independent particles, without local fields or spin–orbit coupling. The free electrons' damping isn't calculated, but taken as 0.1 eV. The transitions between bands are smeared by 0.1 eV, and their lifetimes, which would smooth peaks and dips, are left out.", "A reflectance is a flat surface's at normal incidence, and the colour is that of its mirror reflection in daylight. They and ε are means over polarisations. The film is free-standing and has that mean ε, and the sunlight is AM1.5G. The sphere is far smaller than the wavelength, and a value for a range is a mean over photon energy. The dip is the lowest clear local minimum from 390 to 750 nm, and its place is only rough.", "The 4f electrons of Nd are held in the core, so every transition from or to them is missing.", "The lowest plasmon is taken as the first energy at which ε₁ rises through zero with an ε₂ under 2, or under 5 if that zero is sharp. The strongest peak of energy loss can lie far higher. Over 8 eV ε₁ often grazes zero, so the plasmon can be many eV wide, and another zero could have counted. Its energy hasn't been tested against measurement.", "The remaining notes are on the crystal's structure and ground state.", "Nd is calculated as trivalent, with its 4f electrons held in the core, so their moment and levels are left out. Its PAW file is pslibrary's, regenerated with an added f projector that was set by agreement with VASP.", "The ground state's values with spin–orbit coupling are our DFT code's without it, plus the changes that VASP finds in r²SCAN, since our DFT code can't add it with our PAW files that hold 4f electrons in the core."], "caution": "The crystal's structure or ground state is in some doubt; see the notes after the results.", "structure": {"cell": {"a": 7.695, "c": 4.044}, "sites": [["Nd", "3f", 0.4113, 0, 0], ["Pt", "1a", 0, 0, 0], ["Pt", "2d", "1/3", "2/3", 0.5], ["In", "3g", 0.7483, 0, 0.5]], "relaxed_in": "r²SCAN", "starting_structure": "a calculated one from the Materials Project"}, "values": {"unscreened_plasma_energy_of_free_electrons_eV": 3.6, "least_unscreened_plasma_energy_over_polarisations_eV": 3.08, "polarisation_of_plasmon_and_onset": "along c", "lowest_plasmon_eV": 13.56, "interband_onset_eV": null, "reflectance_percent": {"450 nm": 48, "550 nm": 52, "633 nm": 51, "650 nm": 51}, "permittivity_at_633_nm": {"ε1": 3.4, "ε2": 20}, "dip_in_reflectance": {"wavelength_nm": 420, "reflectance_percent": 43}, "interband_ε2": {"0.5 eV": 58, "0.75 eV": 28, "1 eV": 21, "1.25 eV": 21, "1.5 eV": 19, "2 eV": 20, "3 eV": 13, "5 eV": 8.1}, "colour_CIELAB": {"L*": 77, "a*": -2, "b*": 5, "C*": 5}, "sunlight_absorbed_by_an_opaque_piece_percent": 45, "daylight_through_a_10_nm_film_percent": 24, "width_of_hyperbolic_range_eV": 0.0, "absorption_of_a_small_sphere_in_water_um2_per_um3": {"400 to 700 nm": 15, "700 to 1350 nm": 6.5}, "mean_interband_ε2_from_800_to_2500_nm": 26}, "ground_state": {"method": "r²SCAN", "program": "our DFT code", "energy_above_hull_meV_per_atom": 0, "magnetic_order_without_4f_moments": "none"}, "notes_on_the_results": {"notes": ["The free electrons' plasma energy is 3.60 eV (3.1 across c and 4.5 along c). The plasmon is given for light polarised along c, where the crystal conducts best. That polarisation's ε₁ first rises through zero at 1.38 eV, but with an ε₂ of 11 that is too damped to count as a plasmon. The lowest zero that is sharp, or has little loss, is the plasmon at 13.56 eV.", "For light polarised along c, the ε₂ of the transitions between bands is already over 1 at 0.3 eV, the lowest energy that is looked at, so no onset is given. A clear window, in which it stays under 1 just above the plasmon, is looked for only where the plasmon lies under 5 eV.", "The absorption of a small sphere of it in water has no strong, clear peak between 0.5 and 5 eV, but rises to 64 μm² per μm³ by 5 eV. The sphere's plasmon needs ε₁ near −3.5 and a small ε₂.", "From 2.41 eV to 2.87 eV, ε₁ is negative for one polarisation and positive for another, and that is the widest of several such stretches. But to count as hyperbolic it has to be larger in size than ε₂ in both, and no such range is 0.05 eV wide. Within that stretch it comes nearest at 2.48 eV, where ε is −2.2 + 17i across c and 1.6 + 11i along c.", "The remaining notes are on the crystal's structure and ground state.", "Learned potentials relaxed some other structures of this formula and put them higher, and DFT didn't calculate them, so one may still be lower."]}, "run_times": {"this_property": ["Our DFT code, r²SCAN single point with independent-particle optics (9 atoms, 396 k-points, 89 empty bands): 57 min on 4 vCPUs (AMD EPYC)."]}}